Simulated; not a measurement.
{"formula": "Cs3Zr7BCl20", "space_group": "R-3c", "property": "relaxed structure and formation energy", "method": {"name": "r²SCAN+rVV10", "program": "dft"}, "notes": ["A learned potential took the relaxation's first steps, and DFT finished it. No distortion of lower symmetry was looked for, except any that an order of spins or orbitals brings, so the crystal may be unstable against one.", "The hull is built from a list of measured and predicted phases of these elements, in the same method. Most of those were relaxed by a learned potential and then loosely by DFT, which in a few left the potential's cell as it was.", "In our tests the cohesive energies of 22 transition metals missed by 0.4 eV per atom on average, and a compound carries its elements' errors in proportion.", "A label such as Zr1 counts that element's sites, in the structure's order.", "Our list of phases has no other structure of this formula, so none was compared.", "The gap of a halide in r²SCAN+rVV10 is typically 25 to 35% too narrow, by our tests."], "structure": {"cell": {"a": 12.672, "c": 34.634}, "sites": [["Cs", "18d", 0.5, 0, 0], ["Zr", "6a", 0, 0, 0.25], ["Zr", "36f", 0.0061, 0.1512, 0.0386], ["B", "6b", 0, 0, 0], ["Cl", "12c", 0, 0, 0.179], ["Cl", "18e", 0.1871, 0, 0.25], ["Cl", "18e", 0.6535, 0, 0.25], ["Cl", "36f", 0.006, 0.1655, 0.9152], ["Cl", "36f", 0.0056, 0.4941, 0.1664]], "relaxed_in": "r²SCAN+rVV10", "before_relaxation": {"source": "a measured one from the Crystallography Open Database", "space_group": "R-3c", "cell": {"a": 12.765, "c": 34.652}, "sites": [["Cs", "18d", 0.5, 0, 0], ["Zr", "6a", 0, 0, 0.25], ["Zr", "36f", 0.0091, 0.1514, 0.0386], ["B", "6b", 0, 0, 0], ["Cl", "12c", 0, 0, 0.1796], ["Cl", "18e", 0.1848, 0, 0.25], ["Cl", "18e", 0.6475, 0, 0.25], ["Cl", "36f", 0.0092, 0.1661, 0.9155], ["Cl", "36f", 0.0085, 0.491, 0.1664]]}}, "values": {"formation_energy_eV_per_atom": -2.236, "energy_above_hull_meV_per_atom": 1, "cohesive_energy_eV_per_atom": 4.71, "band_gap_eV": 1.42, "gap_is_direct": false, "least_direct_gap_eV": 1.43, "density_g_per_cm3": 3.64, "volume_Å3_per_atom": 25.89, "magnetic_order": "none", "dimensions_of_bonding": 3, "is_polar": false, "nearest_neighbours_Å": {"Zr–B": 2.31, "Zr–Cl": 2.37, "Cs–Cl": 3.51}, "neighbours": {"Cs": "12 Cl at 3.51 to 3.78 Å [CsCl₁₂ cuboctahedron]", "Zr1": "5 Cl (3 at 2.37 and 2 at 2.46 Å) [ZrCl₅ trigonal bipyramid]", "Zr2": "1 B at 2.31 Å, 5 Cl at 2.54 to 2.74 Å and 4 Zr (2 at 3.25 and 2 at 3.27 Å) [ZrBCl₅ octahedron, angles 84 to 95°]", "B": "6 Zr at 2.31 Å", "Cl1": "1 Zr at 2.46 Å and 3 Cs at 3.68 Å", "Cl2": "1 Zr at 2.37 Å and 2 Cs at 3.51 Å", "Cl3": "2 Zr at 2.74 Å (134° apart) and 2 Cs at 3.63 Å", "Cl4": "2 Zr at 2.54 and 2.55 Å (80° apart) and 1 Cs at 3.52 Å", "Cl5": "2 Zr at 2.56 Å (79° apart) and 2 Cs at 3.60 and 3.78 Å"}, "lowest_mixture_of_other_formulas": [{"formula": "CsZr6BCl14", "space_group": "Cmce", "share_of_atoms": 0.71, "formation_energy_eV_per_atom": -2.171, "structure_is_by_analogy": true}, {"formula": "Cs2ZrCl6", "space_group": "Fm-3m", "share_of_atoms": 0.29, "formation_energy_eV_per_atom": -2.402, "structure_is_from": "the Materials Project"}], "energy_above_that_mixture_meV_per_atom": 1}, "measured": ["Measured at an unlisted temperature: a = 12.765 Å and c = 34.652 Å (Rohm and Köckerling, Zeitschrift für anorganische und allgemeine Chemie, 2003; COD 1511047). The relaxed volume is 1.5% smaller. In the measured cell, the relaxed fractional coordinates put every atom within 0.08 Å of its measured place.", "Measured: volume 26.29 Å³/atom (diffraction)."], "notes_on_the_results": {"notes": ["Through its 5 Cl, Zr1 shares no corner. Through its 5 Cl, Zr2 shares corners with 5 Zr (Zr–Cl–Zr 79 to 134°). That count leaves out Cs and B.", "The formation energy is relative to bcc Cs, ω-Zr (lower in r²SCAN+rVV10 than its usual form), α-rhombohedral B and Cl₂ molecules.", "The relaxed crystal is itself among the listed phases, one from the Materials Project, and the Materials Project or the COD lists a sample in its space group.", "No moments survive from a start with parallel spins.", "The band gap is indirect, from Γ to the zone-boundary point k = (0, 0.5, 1). The least direct gap lies at the zone-boundary point k = (0, 0.5, 1). Here k is in the reciprocal axes of the conventional cell."], "on_the_method": {"known_error": "On compounds with a large volume per atom in our tests, it missed measured formation enthalpies by 0.06 eV per atom and volumes by 1.7% on average. Its competing phases and elements may have used any of our builds. Put on one zero, their energies agreed within 0.13 meV per atom in nine of ten, but about one magnetic run in fifty ended in another state."}}, "run_times": {"relaxation_and_ground_state": ["The learned potential PET-MAD, first guess at the structure, which DFT may not use (62 atoms): 14 s on 4 vCPUs (Intel Xeon).", "r²SCAN+rVV10 single point, 2 runs (62 atoms): 24 s (3×3×3 k-mesh) and 33 s (9 k-points, spin-polarised) on 16 vCPUs.", "r²SCAN+rVV10 relaxation (62 atoms, 9 k-points, 6 steps): 20 s on 16 vCPUs (AMD EPYC).", "r²SCAN+rVV10 single point with band energies, 2 runs (62 atoms, 2×2×2 k-mesh): 34 s (bands at 23 k-points) and 63 s (bands at 25 k-points) on 16 vCPUs.", "Together these used 47 vCPU-minutes."]}}